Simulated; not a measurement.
{"formula": "LuCoC", "space_group": "P4_2/mmc", "property": "electric field gradients and quadrupole couplings", "method": {"name": "r²SCAN", "program": "dft", "known_error": "In our tests on 74 crystals, none a known magnet or with a U, 83 quadrupole couplings lay typically 10% from the measured ones, but small ones can be far off, and in four salts with nearly degenerate d orbitals Fe's Mössbauer splittings were mostly 1.6 to 3 times too large."}, "notes": ["The gradients are for atoms at rest. Vzz is the tensor's principal value of largest size. A coupling is the size of eQVzz/h, for the isotope's tabulated quadrupole moment Q (Stone, IAEA, INDC(NDS)-0833, 2021).", "Spin–orbit coupling is left out, which can move the gradients at and beside Lu. In our tests it moved some heavy elements' by next to nothing, and Bi's in Bi₂Se₃ by over half.", "The gradients are those of the magnetic state, whose order, uneven filling of the orbitals or slight distortion can give a site a gradient or an asymmetry that the structure's symmetry forbids. Where it makes a site's atoms differ, the largest is given. An NQR line leaves out the hyperfine field of that order, which would split it.", "The remaining notes are on the crystal's structure and ground state.", "r²SCAN can give a metal moments that are too large, or that the real one lacks, and can choose the wrong order."], "caution": "Some of these results are doubtful; see the notes after them.", "values": {"sites": {"Lu": {"Vzz_1e21_V_per_m2": -7.11, "asymmetry": 0.05, "isotope": "175Lu", "quadrupole_coupling_size_MHz": 600, "highest_NQR_line_MHz": 129}, "Co": {"Vzz_1e21_V_per_m2": -11.8, "asymmetry": 0.13, "Vzz_axis": "at right angles to c (towards a neighbouring C)", "isotope": "59Co", "quadrupole_coupling_size_MHz": 120, "highest_NQR_line_MHz": 25.6}, "C": {"Vzz_1e21_V_per_m2": -2.65, "asymmetry": 0.08}}}, "structure": {"cell": {"a": 3.598, "c": 6.606}, "sites": [["Lu", "2e", 0, 0, 0.25], ["Co", "2b", 0.5, 0.5, 0], ["C", "2c", 0, 0.5, 0]], "relaxed_in": "r²SCAN", "starting_structure": "a calculated one from the Materials Project"}, "ground_state": {"method": "r²SCAN", "program": "dft", "energy_above_hull_meV_per_atom": 0, "magnetic_order": "antiferromagnetic"}, "notes_on_the_results": {"notes": ["Among the atoms of Co, Vzz lies along 2 different directions.", "By Löwdin's projections, Co's d orbitals hold 7.64 electrons, and dxy + dx²−y² − (dxz + dyz)/2 − dz² is +0.41, with z along the axis of Vzz. These counts move charge from anions to cations, so they compare only between sites with like neighbours, and to about 0.03 electron. A positive imbalance makes Vzz more positive, but uneven p orbitals, which aren't counted, often outweigh it.", "At Lu and C, a coarser mesh of k-points may change the gradient by up to a quarter, or by 0.04 × 10²¹ V/m² where it is small."]}, "run_times": {"this_property": ["r²SCAN single point with electric field gradients, 2 runs (24 atoms, spin-polarised): 44 s (245 k-points) and 72 s (600 k-points) on 16 vCPUs (AMD EPYC).", "r²SCAN single point (24 atoms, 245 k-points, spin-polarised): 54 s on 16 vCPUs (AMD EPYC).", "Together these used 45 vCPU-minutes."]}}